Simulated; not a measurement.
{"formula": "LiPmTe2", "space_group": "R-3m", "property": "relaxed structure and formation energy", "method": {"name": "r²SCAN+rVV10", "program": "our DFT code"}, "notes": ["A learned potential took the relaxation's first steps, and DFT finished it. No distortion of lower symmetry was looked for, except any that an order of spins or orbitals brings, so the crystal may be unstable against one.", "The values with spin–orbit coupling rest on a further run, with no atom moved. All the others leave it out. In our tests on six compounds, our DFT code and VASP differed by 0.01 eV per atom on average in the coupling's effect on the formation energy.", "The hull is built from a list of measured and predicted phases of these elements, in the same method. Most of those were relaxed by a learned potential and then loosely by DFT, which in a few left the potential's cell as it was.", "The density takes Pm's mass number as 145.", "The formation energy is relative to bcc Li, double hcp Pm and trigonal Te.", "Our list of phases has no other structure of this formula, so none was compared.", "Pm is calculated as trivalent, with its 4f electrons held in the core, so their moment and levels are left out. Its PAW file is pslibrary's, regenerated with an added f projector that was set by agreement with VASP.", "Holding 4f in the core leaves false steps in formation energy from one lanthanide to the next. The energy above the hull mostly cancels these steps. A frozen 4f shell overstates the lanthanides' contraction. In our r²SCAN tests against measured cells, insulators' volumes were typically 2% too large with Pr or Nd and 1 to 2% too small with Dy to Tm, against 0.5% too large with Y, La or Lu.", "Promethium has no stable isotope, so this crystal is radioactive.", "Without spin–orbit coupling, a narrow gap in r²SCAN+rVV10 of a compound of Sb, Te, Hg or Tl can be too wide as well as too narrow.", "With spin–orbit coupling a gap in r²SCAN+rVV10 is usually too narrow, so it needn't be nearer the real one than the gap without.", "Its values with spin–orbit coupling are our DFT code's without it, plus the changes that VASP finds in r²SCAN, since our DFT code can't add it with our PAW files that hold 4f electrons in the core."], "structure": {"cell": {"a": 4.413, "c": 21.153}, "sites": [["Li", "3a", 0, 0, 0], ["Pm", "3b", 0, 0, 0.5], ["Te", "6c", 0, 0, 0.2535]], "relaxed_in": "r²SCAN+rVV10", "before_relaxation": {"source": "a calculated one, made by putting other elements into a structure from the Materials Project or the Crystallography Open Database and relaxing it with the learned potential PET-OMat", "space_group": "R-3m", "cell": {"a": 4.439, "c": 21.237}, "sites": [["Li", "3a", 0, 0, 0], ["Pm", "3b", 0, 0, 0.5], ["Te", "6c", 0, 0, 0.2534]]}}, "values": {"formation_energy_eV_per_atom": -1.53, "energy_above_hull_meV_per_atom": 0, "band_gap_eV": 1.03, "gap_is_direct": false, "least_direct_gap_eV": 2.21, "density_g_per_cm3": 5.68, "volume_Å3_per_atom": 29.73, "magnetic_order_without_4f_moments": "none", "formation_energy_with_spin_orbit_eV_per_atom": -1.517, "band_gap_with_spin_orbit_eV": 0.78, "least_direct_gap_with_spin_orbit_eV": 1.94, "dimensions_of_bonding": 3, "is_polar": false, "nearest_neighbours_Å": {"Li–Te": 3.06, "Pm–Te": 3.14}, "neighbours": {"Li": "6 Te at 3.06 Å [LiTe₆ octahedron]", "Pm": "6 Te at 3.14 Å [PmTe₆ octahedron]", "Te": "3 Li at 3.06 Å and 3 Pm at 3.14 Å"}, "lowest_mixture_of_other_formulas": [{"formula": "Pm2Te3", "space_group": "Pnma", "share_of_atoms": 0.625, "formation_energy_eV_per_atom": -1.732, "structure_is_by_analogy": true}, {"formula": "Li2Te", "space_group": "Fm-3m", "share_of_atoms": 0.375, "formation_energy_eV_per_atom": -1.178, "structure_is_from": "the Materials Project"}], "energy_above_that_mixture_meV_per_atom": -6}, "notes_on_the_results": {"notes": ["Through its 6 Te, Li shares edges with 6 Li and 6 Pm, and corners with 6 Pm. Through its 6 Te, Pm shares edges with 6 Li and 6 Pm, and corners with 6 Li.", "No moments survive from a start with parallel spins.", "The band gap is indirect, from Γ to the zone-boundary point k = (0, 0.5, 1). The least direct gap lies at Γ. Here k is in the reciprocal axes of the conventional cell.", "In VASP's r²SCAN, the gap with spin–orbit coupling is 0.82 eV, against 1.07 eV without it. Its band edges weren't searched for again with spin–orbit coupling, so its gap with that may be too wide."], "on_the_method": {"known_error": "On compounds with a large volume per atom in our tests, it missed measured formation enthalpies by 0.06 eV per atom and volumes by 1.7% on average. Its competing phases and elements may have used any of our builds. Put on one zero, their energies agreed within 0.13 meV per atom in nine of ten, but about one magnetic run in fifty ended in another state."}}, "run_times": {"relaxation_and_ground_state": ["The learned potential PET-OMat, first guess at the structure, which DFT may not use (4 atoms): 9 s on 4 vCPUs (Intel Xeon).", "Our DFT code, r²SCAN+rVV10 single point, 2 runs (4 atoms): 11 s (108 k-points, spin-polarised) and 11 s (392 k-points) on 4 vCPUs (Intel Xeon).", "Our DFT code, r²SCAN+rVV10 relaxation (4 atoms, 196 k-points, 5 steps): 12 s on 4 vCPUs (Intel Xeon).", "Our DFT code, r²SCAN+rVV10 single point with band energies, 2 runs (4 atoms, 108 k-points): 7 s (bands at 9 k-points) and 14 s (bands at 68 k-points) on 4 vCPUs (Intel Xeon)."]}}